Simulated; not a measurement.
{"step": "Rh(hfac)(CO)2* → Rh(CO)2* + hfac*", "covered_by": "NH*, 9 in the cell, or 5.7 a nm²", "abbreviations": {"hfac": "hexafluoroacetylacetonate, C5HO2F6"}, "face": "Rh(111)", "about": "Part of a network of reactions for the thermal atomic layer deposition of Rh on itself. The slab was cut from the crystal at rev-vdW-DF2's lattice (a = 3.811 Å), and is 6.6 Å thick, with its lowest 50% of atoms held. In rev-vdW-DF2's tests of this slab with Cl, CO and an adatom, a finer k-mesh than the energies' moved an energy of adsorption by up to 0.01 eV (0.6%), a wider cell (where the site was the same) by 0.04 eV (2.1%), and more held layers by 0.06 eV (3.0%), where the percentages are of those energies' mean size. The clean slab has no moment in rev-vdW-DF2, but r²SCAN+rVV10 has a magnetic state that is 3 meV an atom lower, which isn't used.", "method": "Plane-wave PAW DFT in our DFT code. rev-vdW-DF2 made the structures and vibrations, from starts that learned potentials proposed, and r²SCAN+rVV10, optB88-vdW and RPBE are single points on those structures. optB88-vdW is close kin to rev-vdW-DF2, so their agreement shows little. RPBE has no dispersion, so it binds large fragments too weakly, to the slab and to each other. A star marks what is adsorbed. Energies are electronic, with no zero-point energy unless they say so. PET-MAD ran with D3 dispersion. The slab is Rh100, with its lowest 50 atoms held, in a cell of 1.57 nm² by 27.5 Å, with a dipole correction. Its k-mesh is 2×2 shifted for structures and 3×3 for energies, which are extrapolated from a Gaussian smearing of 0.2 eV. Each energy had a search for lower electronic states. rev-vdW-DF2's also tested for a magnet, and the other methods have spin only where it found one. In a bond or a structure the slab's atoms are marked (s) and the layer's (l), and z is from the slab's highest atom under the layer alone. Atoms count as bonded within 1.22 times the sum of their covalent radii plus 0.1 Å, and hollows of different stacking aren't told apart. Wavenumbers are with the slab held still, so by the reduced mass the stretch of a bond to one of its atoms is too low, by up to about half where that atom is much the lighter. The layer is held still too, so the stretch of a heavy atom's bond to one of its light atoms can be several times too low. The layer's copies are spectators, and whatever the equation names is added to them. Every structure has that same count, which stay whole on the slab but are arranged anew, and its energy is taken against the layer alone, as its own search arranged it, which needn't be the lowest way. What is added can squeeze the spectators into the rest of a small cell, which can cost more than on a wide face at this coverage. Only a metal atom that is added, bare or in a complex, may bond to spectators, and not if one of its ligands is their like. Any other bond to one counts as another species, and so as another step. Whether such a layer would form, or last at a process's temperature, isn't tested here. Each reactant and product is at its lowest found, in a cell of its own with the whole layer. But Rh(hfac)(CO)2* was sought by landing the free molecule, so a lower form may lie behind a barrier. A path may pass through such a form, and the values still count from the given one.", "the_layer_alone_in_rev-vdW-DF2": {"copies_by_their_bonds": {"N to 3 Rh": 9}}, "search": "The learned potential PET-MAD began 32 scans, tried tops in 112 further arrangements of the spectators, and refined the lowest. DFT tried 2 of its lowest paths, and a lower one may exist. Moves between sites, of the spectators too, are taken to be faster than the step.", "known_errors": ["Against 15 barriers of small molecules on Ru, Rh, Ir and NiAl, derived from measurements (three are those of functionals that match molecular beams, one of them RPBE), the mean absolute error was 0.41 eV (46% of the mean size) in rev-vdW-DF2, 0.50 (55%) in r²SCAN+rVV10, 0.35 (39%) in optB88-vdW and 0.16 (18%) in RPBE. On average rev-vdW-DF2 put the 7 from the gas 0.56 eV (77%) too low, the 5 splittings on the surface 0.29 eV (31%) too low and the 3 recombinations 0.28 eV (22%) too high. In rev-vdW-DF2, 29 differences between them of over 0.2 eV (0.87 on average) were 58% off, and 86% had the right sign. So rev-vdW-DF2 missed our pass mark (0.2 eV and 25%, with differences under 50% off and 85% right in sign). RPBE met it. Trends between faces are barely tested. No measured case had a halogen, a precursor or a large ligand, or was on Mo or a silicide.", "In all 26 whole reactions that were checked against tabulated enthalpies (of metal halides, carbonyls and RuO₄), all four methods put the way from the gaseous precursor to the film too far uphill, by a mean 1.6 to 1.9 eV a molecule (47% to 57% of the mean size). Their spread doesn't show this error, and how it's shared among the steps is unknown.", "That check is of clean faces. Among spectators only two values were checked, water's binding among O on Ru and CO's barrier to burning among O on Rh (with 0.44 of a layer, against the measured 0.5), and the mean absolute error was 0.18 eV (20% of the mean size) in rev-vdW-DF2, 0.33 (37%) in r²SCAN+rVV10, 0.18 (21%) in optB88-vdW and 0.27 (30%) in RPBE. These are too few for a pass.", "A lower arrangement may exist. A fragment that is no step's reactant has seldom had such a start.", "Of 161 random states and tops on covered faces, a search twice as long from another seed found one lower by over 0.1 eV for 29 (18%), by 1.12 eV at most, and only a higher one for 25. It found one for 1 of the 2 that had none.", "In 14 random cases with no spin in the narrower cells, VASP's r²SCAN+rVV10 gave the saddles' heights over their two ends within 0.008 eV of this program's on average (1.0% of their mean size), and 0.04 eV at worst."], "outcome": "The top is a saddle that was converged on DFT's forces, with a negative curvature along its mode. DFT relaxations from its two sides gave the structures before and after it. Those could stop at 0.05 eV/Å, so either may be a shelf and no true minimum.", "top_above_the_reactants_eV": {"covered": {"rev-vdW-DF2": 2.5, "r²SCAN+rVV10": 2.39, "optB88-vdW": 2.51, "RPBE": 3.01, "range": "0.62 eV, 24% of their mean size (0.12 eV without RPBE)"}, "clean": {"rev-vdW-DF2": 0.87, "r²SCAN+rVV10": 0.89, "optB88-vdW": 0.9, "RPBE": 0.88}}, "top_above_the_free_molecule_eV": {"covered": {"rev-vdW-DF2": -0.26, "r²SCAN+rVV10": -0.96, "optB88-vdW": -0.43, "RPBE": 2.56, "range": "3.52 eV, 334% of their mean size (0.70 eV without RPBE)", "signs": "differ, but only by RPBE's"}, "clean": {"rev-vdW-DF2": -2.52, "r²SCAN+rVV10": -3.37, "optB88-vdW": -2.52, "RPBE": 0.47}}, "rise_of_the_top_from_the_clean_face_eV": {"rev-vdW-DF2": 2.26, "r²SCAN+rVV10": 2.4, "optB88-vdW": 2.09, "RPBE": 2.08, "range": "0.32 eV, 14% of their mean size (0.31 eV without RPBE)", "signs": "agree"}, "entrance": "PET-MAD pressed the molecule through the layer onto the slab and lifted it off in several ways, and DFT relaxed only the highest point of the lowest one or two, with the height of its centre held and springs that keep its bonds from stretching far, which can raise it. A point whose layer then moved by over 0.8 Å is passed over, so the easiest way in may be lower. It lay 3.9 Å from the slab, and at -0.45 eV against the free molecule in rev-vdW-DF2. So no clear barrier over the gas was seen, but the potential may hide one further in.", "rates": {"about": "By transition-state theory, at kT/h over the highest in free energy of the top and the two sides, with no tunnelling, diffusion or count of equivalent paths. Where two fragments meet, a constant is per site, and is to be multiplied by both coverages. The adsorbate's atoms vibrate harmonically on a rigid slab, with imaginary modes and those under 50 cm⁻¹ raised to that, which understates the entropy of what is loosely bound. They leave out the layer's own vibrations and the entropy of its arrangements. The products apart have no energy here, so no rise to them is counted.", "°C": [200, 300, 400], "forward": {"rev-vdW-DF2_zero_point_change_to_the_top_eV": -0.09, "rev-vdW-DF2_prefactor_over_the_top_at_300_°C_per_s": "1.9e+13", "log10_rate_constant_per_s": {"rev-vdW-DF2": [-12.4, -7.9, -4.7], "r²SCAN+rVV10": [-11.3, -7.0, -3.9], "optB88-vdW": [-12.5, -8.0, -4.7], "RPBE": [-17.9, -12.4, -8.5], "range": [6.6, 5.4, 4.6], "range_without_RPBE": [1.2, 1.0, 0.8]}}, "from_the_gas": {"about": "Of an ideal gas that is trapped at every collision, and then either leaves or takes this step, on 15 sites a nm². It assumes a free way to where the path begins, which may be a ready hole in the layer, so the real chance may be orders of magnitude lower.", "collisions_per_site_and_s_at_10_Pa": [4200.0, 3800.0, 3500.0], "log10_chance_per_collision_if_the_way_in_is_free": {"rev-vdW-DF2": [-2.5, -2.9, -3.2], "r²SCAN+rVV10": [0.0, 0.0, 0.0], "optB88-vdW": [-0.7, -1.4, -1.9], "RPBE": [-32.4, -27.7, -24.3], "range": [32.4, 27.7, 24.3], "range_without_RPBE": [2.5, 2.9, 3.2]}}}, "in_rev-vdW-DF2": {"apart": {"Rh(hfac)(CO)2*": "Rh to 3 Rh; C to 1 Rh (×2)"}, "along_the_path": {"before": {"eV_against_the_top_on_the_structures_mesh": -0.69, "parting_Rh1–O11_Å": 2.2, "bonded": "Rh to 3 Rh; C to 1 Rh (×3); O to 1 Rh"}, "top": {"eV_against_the_top_on_the_structures_mesh": 0.0, "parting_Rh1–O11_Å": 2.56, "bonded": "Rh to 2 Rh; O to 1 Rh (×2); C to 1 Rh (×2)"}, "after": {"eV_against_the_top_on_the_structures_mesh": -0.82, "parting_Rh1–O11_Å": 4.12, "bonded": "Rh to 3 Rh; C to 1 Rh (×3); O to 1 Rh (×2)"}}, "at_the_top": {"bonds_to_the_slab_Å": {"Rh1–Rh(s)": [2.58, 2.8], "O6–Rh(s)": [2.21], "C8–Rh(s)": [2.16], "C10–Rh(s)": [2.16], "O11–Rh(s)": [2.04]}, "own_bonds_Å": {"Rh1–C2": 1.88, "C2–O3": 1.16, "Rh1–C4": 1.82, "C4–O5": 1.16, "O6–C7": 1.26, "C7–C8": 1.45, "C8–C10": 1.52, "C10–O11": 1.36, "C10–C12": 1.54, "C12–F13": 1.36, "C12–F14": 1.36, "C12–F15": 1.35, "C7–C16": 1.55, "C16–F17": 1.36, "C16–F18": 1.37, "C16–F19": 1.35}, "bader_charge_e": -1.03, "bader_charges_e": {"Rh1": 0.42, "C2": 0.93, "O3": -1.12, "C4": 0.95, "O5": -1.14, "O6": -1.07, "C7": 0.87, "C8": -0.1, "C10": 0.54, "O11": -0.99, "C12": 1.71, "F13": -0.65, "F14": -0.62, "F15": -0.65, "C16": 1.71, "F17": -0.63, "F18": -0.63, "F19": -0.61}, "work_function_eV": {"the_layer_alone": 3.68, "with_it": 4.68}, "wavenumbers_cm-1": "84i 28 35 39 42 54 57 66 69 76 86 91 100 128 143 152 179 214 218 243 294 301 336 344 379 395 424 445 446 467 468 485 498 526 542 561 589 663 680 723 764 808 914 963 1022 1039 1061 1074 1095 1105 1157 1178 1340 1478 1914 1970 3033", "to_the_nearest_spectators_Å": ["F17–H(l) 2.12", "F18–H(l) 2.24", "F13–H(l) 2.31"], "structure_Å": "Rh1 0.00 0.00 2.11; C2 -0.32 0.86 3.75; O3 -0.39 1.42 4.76; C4 1.60 -0.71 2.59; O5 2.61 -1.11 3.04; O6 -1.12 -3.02 2.06; C7 -2.30 -3.17 2.48; C8 -3.53 -2.59 1.97; H9 -4.42 -3.04 2.44; C10 -3.67 -1.08 1.87; O11 -2.50 -0.39 1.74; C12 -4.44 -0.49 3.06; F13 -5.68 -1.04 3.23; F14 -3.77 -0.72 4.23; F15 -4.60 0.85 2.97; C16 -2.42 -4.02 3.77; F17 -1.40 -4.90 3.91; F18 -3.58 -4.75 3.81; F19 -2.41 -3.22 4.86; Rh(s) -0.70 1.47 -0.17; Rh(s) 0.67 -0.83 -0.23; Rh(s) -0.74 -3.09 -0.12; Rh(s) -3.45 -3.12 -0.12; Rh(s) -4.69 -0.82 -0.02; Rh(s) -2.05 -0.76 -0.22; H(l) -0.58 -5.84 2.20; H(l) -3.42 -6.23 2.14; H(l) -7.35 -2.20 2.14"}}, "run_times": ["a search for a fragment's layers with the learned potential PET-MAD (162 atoms): 2,649 s on 16 vCPUs (AMD EPYC).", "anneals by molecular dynamics, and relaxations with a learned potential, and not DFT (118 atoms): 111 s on one shared H100.", "relaxations with a learned potential, and not DFT (118 atoms): 1 s on one shared H100.", "rev-vdW-DF2 relaxation of a slab in our DFT code, 4 runs (118 atoms): 83 to 121 s each on 16 vCPUs (AMD EPYC).", "rev-vdW-DF2 single point on a slab in our DFT code, with a search for lower electronic states, 3 runs (118 atoms): 78 to 1,152 s each on 16 vCPUs (AMD EPYC).", "a search for a fragment's poses with the learned potential PET-MAD (119 atoms): 3,265 s on 16 vCPUs (Intel Xeon).", "a search for a step's saddles with the learned potential PET-MAD, 2 runs (119 to 137 atoms): 2,594 to 5,151 s each on 16 vCPUs (AMD EPYC, Intel Xeon).", "a search for a fragment's poses among spectators with the learned potential PET-MAD (137 atoms): 2,695 s on 16 vCPUs (Intel Xeon).", "rev-vdW-DF2 search for a saddle and its ends in our DFT code, with the learned potential PET-MAD choosing the steps (137 atoms): 7,089 s on 16 vCPUs (Intel Xeon).", "r²SCAN+rVV10 single point on a slab in our DFT code, with a search for lower electronic states, 2 runs (118 to 137 atoms): 411 to 543 s each on 16 vCPUs (AMD EPYC).", "optB88-vdW single point on a slab in our DFT code, with a search for lower electronic states, 2 runs (118 to 137 atoms): 148 to 605 s each on 16 vCPUs (AMD EPYC, Intel Xeon).", "RPBE single point on a slab in our DFT code, with a search for lower electronic states, 2 runs (118 to 137 atoms): 116 to 166 s each on 16 vCPUs (AMD EPYC).", "a run of our DFT code that needed more memory (137 atoms): 454 s on 16 vCPUs (AMD EPYC).", "rev-vdW-DF2 single point on a slab in our DFT code, with a search for lower electronic states (137 atoms): 1,863 s on 32 vCPUs (Intel Xeon).", "rev-vdW-DF2 force constants of an adsorbate by finite differences in our DFT code, 4 runs (137 atoms): 1,415 to 6,786 s each on 16 vCPUs (AMD EPYC, Intel Xeon)."]}